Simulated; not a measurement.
{"formula": "LiGaCrO4", "space_group": "C2/c", "property": "refractive index and optical absorption", "method": {"name": "r²SCAN+U by independent particles, moved to HSE06's gap, without excitons, local fields, phonons or spin–orbit coupling", "program": "dft", "known_error": "We have no test on magnets, and in our tests on 54 other crystals with direct gaps over 1.2 eV, it missed the refractive index measured below the gap by 3% on average."}, "notes": ["The onsets share the error of HSE06's gap. In our tests on 44 magnetic insulators of 3d metals, HSE06 missed the measured gap, mostly an edge of absorption, by 0.7 eV on average, and was usually too wide.", "Coordinates of k are in the reciprocal axes of the conventional cell.", "The remaining notes are on the crystal's structure and ground state.", "r²SCAN+U can choose the wrong magnetic order, or give one to a crystal that really has none.", "With a U, an order of the d orbitals can distort a crystal far more than it really does."], "caution": "Some of these results are doubtful; see the notes after them.", "structure": {"cell": {"a": 8.174, "b": 8.212, "c": 5.797, "beta": 134.28}, "sites": [["Li", "4e", 0, 0.3704, 0.25], ["Ga", "4c", 0.25, 0.25, 0], ["Cr", "4a", 0, 0, 0], ["O", "8f", 0.0091, 0.2318, 0.5323], ["O", "8f", 0.2194, 0.0061, 0.9741]], "relaxed_in": "r²SCAN+U (U = 1 eV on Cr)", "starting_structure": "a calculated one from the Alexandria database"}, "values": {"refractive_index_at_long_wavelengths": 2.18, "electronic_permittivity": 4.73, "refractive_index_at_589_nm": 2.39, "refractive_index_at_589_nm_by_polarisation": {"at 55° from c": 2.16, "at 11° from a": 2.49, "along b": 2.51}, "birefringence_at_long_wavelengths": 0.24, "birefringence_at_589_nm": 0.348, "abbe_number": null, "onset_of_direct_absorption_at_1_per_μm_eV": 2.31, "onset_above_band_gap_eV": 0.12, "onset_of_direct_absorption_at_10_per_μm_eV": 2.52, "direct_absorption_at_589_nm_per_μm": 0, "efficiency_of_an_ideal_solar_cell_0.5_μm_thick_by_direct_absorption_percent": 15.4}, "ground_state": {"method": "r²SCAN+U", "program": "dft", "energy_above_hull_meV_per_atom": 96, "magnetic_order": "ferromagnetic"}, "notes_on_the_results": {"notes": ["Every transition is moved up by 1.52 eV, which makes the least direct gap 2.27 eV, as in HSE06. The band gap in HSE06 is 2.19 eV, and without phonons nothing is absorbed between the two.", "The transition across r²SCAN+U's least direct gap, at a point near k = (0, 0, 0.44), is forbidden or nearly so: its Kane energy 2|p|²/m is under 0.01 eV. No transition at that point up to 3.0 eV higher has a mean Kane energy of 1 eV.", "The polarisations' onsets lie close together: their spread, from where one reaches 1 per μm to where all do, is 0.07 eV.", "Up to 9 eV, the mean ε₂, smoothed by 0.1 eV, has peaks of 2.5 at 2.7 eV, 3.2 at 3.5 eV, 2.8 at 5.1 eV and 5.9 at 7.7 eV.", "The mean index rises by 0.3344 from 656 to 486 nm, for an Abbe number of 4.2, which doesn't count, since the crystal absorbs at or near those wavelengths.", "Sunlight (AM1.5G) offers 10.9 mA/cm² above the band gap of 2.19 eV, of which a film 500 nm thick on a mirror, with no reflection at its front, absorbs 8.9 by direct transitions. With only the radiative loss of a perfect absorber with that gap, a film's efficiency would be 15.4%. That is as uncertain as the absorption near the edge.", "The shift exceeds the gap that it corrects, so the strength of the absorption near the edge is uncertain. Where that absorption is strong, the index is uncertain too, even at long wavelengths. In a magnet one shift for all transitions is crude, and those within an ion's own shell, which colour many such crystals, are missing.", "The remaining notes are on the crystal's structure and ground state.", "The crystal's relaxation began in space group Imma with 14 atoms in the primitive cell, and didn't keep that symmetry.", "In our tests on oxides of tetravalent or pentavalent Cr, so narrow a gap in r²SCAN with a U was typically a quarter of HSE06's. So it may be several times too narrow, though the only one that we could set against measurement was too wide."]}, "run_times": {"this_property": ["HSE06 single point with band energies (14 atoms, 48 k-points, bands at 7 k-points, spin-polarised): 24 s on 16 vCPUs (AMD EPYC).", "r²SCAN+U single point with independent-particle optics (14 atoms, 384 k-points, 101 bands, k·p interpolation between the k-points, spin-polarised): 42 s on 16 vCPUs (AMD EPYC).", "r²SCAN+U single point with independent-particle optics (14 atoms, 384 k-points, 1 k-point for the optics, 28 empty bands, spin-polarised): 39 s on 16 vCPUs (AMD EPYC).", "Together these used 28 vCPU-minutes."]}}